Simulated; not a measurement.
{"formula": "HoAl3(BO3)4", "space_group": "R32", "property": "point defect", "of": {"defect": "Si on B's site", "site": ["B", "9e", 0.4433, 0, 0.5]}, "method": {"name": "HSE06 supercell at one k-point, with the atoms held where r²SCAN left them after a search in PBEsol, and corrected for its size", "program": "VASP 6.6.1, with our DFT code for the band gap and the permittivities, and pydefect 0.10.1 for the correction"}, "notes": ["Only the nearest neighbours are listed, so longer bonds may be left out.", "The remaining notes are on the crystal's structure and ground state.", "Ho is calculated as trivalent, with its 4f electrons held in the core, so their moment and levels are left out. Its PAW file is pslibrary's, regenerated with an added f projector that was set by agreement with VASP.", "The gap in r²SCAN is usually too narrow, but the 4f levels that are left out, above all Pr's and Tb's, can really lie inside a wide gap, and make the real one narrower still."], "caution": "Some of these results are doubtful; see the notes after them.", "structure": {"cell": {"a": 9.276, "c": 7.208}, "sites": [["Ho", "3a", 0, 0, 0], ["Al", "9d", 0.5556, 0, 0], ["B", "3b", 0, 0, 0.5], ["B", "9e", 0.4433, 0, 0.5], ["O", "9e", 0.5916, 0, 0.5], ["O", "9e", 0.8512, 0, 0.5], ["O", "18f", 0.033, 0.2164, 0.1872]], "relaxed_in": "r²SCAN", "starting_structure": "a measured one from the Crystallography Open Database"}, "values": {"host_band_gap_eV": 7.53, "stable_charges": null, "transition_levels": [{"charges": "+1/-1", "above_valence_band_eV": 5.37, "below_conduction_band_eV": 2.16}, {"charges": "-1/-3", "above_valence_band_eV": null, "below_conduction_band_eV": null}]}, "ground_state": {"method": "r²SCAN", "program": "our DFT code", "energy_above_hull_meV_per_atom": 0, "magnetic_order_without_4f_moments": "none"}, "notes_on_the_results": {"notes": ["Charges from +1 to −3 were calculated, in a supercell of 120 atoms whose images lie 11.0 Å apart. There, at one mean-value k-point, away from Γ, VASP relaxed 20 defect structures with PBEsol, and then, with r²SCAN, the best at each charge that the defect held. A relaxation stops, often at its first step in the second functional, once it is predicted to gain under 4 meV more in the first or 8 meV in the second, and that gain is counted. One that runs out of steps may have up to 50 meV left. The size correction (after Kumagai and Oba) uses a static permittivity of 9.7 to 11.0 by axis. Of two sites it is on the one that is lowest at a charge of +1, by 0.12 eV in PBEsol. Its other charges were started only there, and on another site its levels may differ.", "VASP then ran HSE06 on five of the defect's structures and on the perfect cell, with the atoms held. Those are the states that were stable in r²SCAN or might become so, and the hybrid hasn't tested any other charge. The valence-band top is the perfect cell's highest level, moved by r²SCAN's step from its k-point to the true top, and the gap of 7.5 eV is HSE06's by our DFT code. The 4f electrons of Ho are held in the core, so any band edge, level or trapping that they would bring is left out.", "The study in r²SCAN has these doubts. At a charge of −3, but for the move of the conduction-band bottom to HSE06's, electrons are bound hardly more deeply than in the perfect crystal, if at all, and may lie on the host. So that charge isn't counted. Whether a charge more negative than −1 is stable isn't known, since that turns on an energy that this method can't give. The hybrid ran only on its structures, so a level beside a charge of −3 isn't settled here either.", "As the Fermi level rises through the gap, the defect's charge seems to go from +1 to −1, then −3. (+1/−1) lies 5.37 eV above the valence-band top and 2.16 eV below the conduction-band bottom. It takes more than one electron at once (negative U), and there the charge 0 lies 0.62 eV higher. (−1/−3) isn't settled, and came out 6.78 eV above the valence-band top and 0.75 eV below the conduction-band bottom. It takes more than one electron at once (negative U), and there the charge −2 lies 0.48 eV higher.", "Counting from the valence-band top, the study from r²SCAN's energies, in the same gap, has (+1/−1) at 5.38 eV; (−1/−3) at 6.79 eV. Not all of that study's levels are settled.", "At a charge of +1, it has 4 O at 1.58 to 1.75 Å, where B had 3 O at 1.37 Å, and lies 0.5 Å off the site. At a charge of −1, it has 3 O at 1.61 to 1.66 Å, where B had 3 O at 1.37 Å, and lies 0.5 Å off the site. At a charge of −3, it has 3 O at 1.76 to 1.83 Å, where B had 3 O at 1.37 Å, and lies 0.6 Å off the site.", "HSE06 often makes so wide a gap too narrow, by a few tenths of an eV or, in the widest, by over 2 eV, so levels may lie further from one edge or both than is given, and one just inside the true gap may be missed."], "on_the_method": {"known_error": "Twenty donors' levels were 0.13 eV from measured ones on average, but the eight deeper than 0.1 eV were 0.3 off and the worst 1.2."}}, "run_times": {"this_property": ["Our DFT code, r²SCAN single point (20 atoms, 4×4×4 k-mesh): 17 s on 4 vCPUs (Intel Xeon).", "Our DFT code, HSE06 single point with band energies (20 atoms, 28 k-points, bands at 4 k-points): 47 s on 16 vCPUs (Intel Xeon).", "Our DFT code, r²SCAN single point with band energies (20 atoms, 100 k-points, bands at 4 k-points): 16 s on 4 vCPUs (Intel Xeon).", "Our DFT code, r²SCAN DFPT Γ-point phonons, permittivity and Born charges with their ground state (20 atoms, 4×4×4 k-mesh): 4.5 min on 16 vCPUs (AMD EPYC).", "pydefect, finite-size charge corrections, 25 runs: 2 to 3 s each on 4 vCPUs, summing to 59 s.", "Its runs, timed or not, include those on the perfect crystal, and the semilocal search for the defect's structures."]}}